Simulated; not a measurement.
{"formula": "Y2AgGe", "space_group": "P2_1/m", "property": "plasma frequency and Fermi velocity", "method": {"name": "r²SCAN", "program": "The DFT code and BoltzTraP2 26.3.1", "known_error": "In our tests on 28 metals, its plasma frequencies missed the measured ones by 13% in the median and were mostly too high, most of all in the magnets Fe and FeSn, at 1.7 and 2.6 times the measured."}, "notes": ["BoltzTraP2 interpolated the bands from 784 irreducible k-points. The sums over the Fermi surface are at 300 K, without spin–orbit coupling. The plasma frequency is Drude's, unscreened. All electrons are taken to have one mean free path λ, which isn't calculated. Correlations that make electrons heavier are left out.", "These are the figures of the magnetic order that is given, and can change much with that order."], "caution": "The crystal's structure or ground state is in some doubt; see the notes after the results.", "structure": {"cell": {"a": 5.99, "b": 4.359, "c": 7.805, "beta": 109.59}, "sites": [["Y", "2e", 0.2026, 0.25, 0.4239], ["Y", "2e", 0.2167, 0.25, 0.9311], ["Ag", "2e", 0.6502, 0.25, 0.7829], ["Ge", "2e", 0.6634, 0.25, 0.2919]], "relaxed_in": "r²SCAN", "starting_structure": "a calculated one from the Alexandria database"}, "values": {"plasma_frequency_eV": 2.34, "rms_fermi_velocity_1e5_m_per_s": 2.97, "resistivity_times_mean_free_path_1e-16_ohm_m2": 29.6, "lowest_plasma_frequency_eV": 2.03, "highest_plasma_frequency_eV": 2.52, "resistivity_times_mean_free_path_along_best_axis_1e-16_ohm_m2": 24.2, "resistivity_times_mean_free_path_along_worst_axis_1e-16_ohm_m2": 39.2, "spin_polarisation_of_current_percent": 34}, "ground_state": {"method": "r²SCAN", "program": "dft", "energy_above_hull_meV_per_atom": 64, "magnetic_order": "ferromagnetic", "kind_of_order_is_decided_in_this_method": false}, "notes_on_the_results": {"notes": ["The plasma frequency is 2.52 eV along b, 2.44 at 2° from c and 2.03 at 2° from the normal to the bc plane, with a root mean square of 2.34.", "The resistivity times λ is 24.2 × 10⁻¹⁶ Ω m² along b, 29.0 at 6° from c and 39.2 at 6° from the normal to the bc plane, with a harmonic mean of 29.6.", "The mean plasma frequency is 1.91 eV for the majority spin and 1.35 eV for the minority spin, which add in squares. In these sums the two spins have 0.38 and 0.19 states per eV and atom, with root-mean-square velocities of 2.96 and 3.00 × 10⁵ m/s. With one relaxation time, the current's spin polarisation is 34%, in favour of the majority spin.", "The remaining notes are on the crystal's structure and ground state.", "DFT often gives a metal weak moments that the real one lacks, so this one's may not be real."]}, "run_times": {"this_property": ["r²SCAN single point with band energies, 5 runs (8 atoms, 480 k-points, spin-polarised): from 17 s (bands at 110 k-points) to 47 s (bands at 320 k-points) on 16 vCPUs, summing to 2.4 min.", "BoltzTraP2, band interpolation and Boltzmann transport, 3 runs (8 atoms): from 5 s (11 bands, 110 irreducible k-points) to 7 s (12 bands, 784 irreducible k-points) on 4 vCPUs (AMD EPYC), summing to 18 s.", "Together these used 40 vCPU-minutes."]}}